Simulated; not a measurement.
{"fragment": "BBr3", "formula": "BBr3", "face": "Mo(110)", "about": "Part of a network of reactions for the thermal atomic layer deposition of Mo on itself. The slab was cut from the crystal at rev-vdW-DF2's lattice (a = 3.149 Å), and is 6.7 Å thick, with its lowest 50% of atoms held. In rev-vdW-DF2's tests of this slab with Cl, CO and an adatom, a finer k-mesh than the energies' moved an energy of adsorption by up to 0.03 eV (1.5%), a wider cell (where the site was the same) by 0.02 eV (0.8%), and more held layers by 0.02 eV (0.9%), where the percentages are of those energies' mean size. ", "method": "Plane-wave PAW DFT. rev-vdW-DF2 made the structures and vibrations, from starts that learned potentials proposed, and r²SCAN+rVV10, optB88-vdW and RPBE are single points on those structures. optB88-vdW is close kin to rev-vdW-DF2, so their agreement shows little, and RPBE has no dispersion, so it binds large fragments too weakly. A star marks what is adsorbed. Each fragment is alone in its cell on a clean face, where a film that grows is crowded and rough. Energies are electronic, with no zero-point energy unless they say so. The slab is Mo64, with its lowest 32 atoms held, in a cell of 1.12 nm² by 25 Å, with a dipole correction. Its k-mesh is 2×2 shifted for structures and 3×3 for energies, which are extrapolated from a Gaussian smearing of 0.2 eV. Each energy had a search for lower electronic states. rev-vdW-DF2's also tested for a magnet, and the other methods have spin only where it found one. Free molecules and solids were relaxed in rev-vdW-DF2 too, in cells and meshes of their own, and each method has one cutoff for them and the slab. Atoms count as bonded within 1.22 times the sum of their covalent radii plus 0.1 Å, and hollows of different stacking aren't told apart. Wavenumbers are with the slab held still, so by the reduced mass the stretch of a bond to one of its atoms is too low, by up to about half where that atom is much the lighter.", "search": "The learned potential PET-MAD relaxed 112 starts, which were made by docking it at random sites. It then tried 64 changes to the lowest. Another learned potential relaxed 144 more starts. DFT relaxed 5 of the proposed structures.", "known_errors": ["Against 9 binding energies of H, O and small molecules on Ru, Rh and Ir, derived from measurements, the mean absolute error was 0.33 eV (29% of the mean size) in rev-vdW-DF2, 0.49 (43%) in r²SCAN+rVV10, 0.33 (29%) in optB88-vdW and 0.29 (25%) in RPBE. In rev-vdW-DF2, all of them were too strong. RPBE's error is mostly that of NH₃ and two alkanes, which it binds too weakly or not at all. In rev-vdW-DF2, 7 differences between them of over 0.2 eV (0.61 on average) were 25% off, and 100% had the right sign. So rev-vdW-DF2 missed our pass mark (0.2 eV and 25%, with differences under 50% off and 85% right in sign). Trends between faces are barely tested. No measured case had a halogen, a precursor or a large ligand, or was on Mo or a compound.", "A random 75 early fragments were searched again, about three times as hard and from another seed. In rev-vdW-DF2 that found a state over 0.1 eV lower (3% of a mean formation energy) in 6 of them, by at most 0.8 eV. The larger ones among them had had about 50 to 65 starts on PET-MAD, where later ones have 112."], "first_starts_that_became_something_else_on_PET-MAD": {"BBr* + 2 Br*": 108, "B* + 3 Br*": 2}, "adsorption_energy_eV": {"reaction": "BBr3(g) → BBr3*", "rev-vdW-DF2": -0.85, "r²SCAN+rVV10": -0.96, "optB88-vdW": -0.89, "RPBE": 0.04, "range": "1.00 eV, 146% of their mean size (0.11 eV without RPBE)", "signs": "differ, but only by RPBE's"}, "formation_energy_eV": {"reaction": "3 HBr(g) + BH3(g) → BBr3* + 3 H2(g)", "rev-vdW-DF2": -2.94, "r²SCAN+rVV10": -3.05, "optB88-vdW": -2.99, "RPBE": -1.81, "range": "1.24 eV, 46% of their mean size (0.11 eV without RPBE)", "signs": "agree"}, "desorption": {"about": "Whole, by detailed balance with an ideal gas, assuming that every collision sticks with no barrier, on 15 sites a nm². It may react sooner. The adsorbate's atoms vibrate harmonically on a rigid slab, with imaginary modes and those under 50 cm⁻¹ raised to that, which understates the entropy of what is loosely bound.", "°C": [200, 300, 400], "rev-vdW-DF2_zero_point_change_on_adsorbing_eV": 0.01, "free_energy_of_adsorption_at_10_Pa_eV": {"rev-vdW-DF2": [0.42, 0.67, 0.92], "r²SCAN+rVV10": [0.31, 0.56, 0.81], "optB88-vdW": [0.38, 0.63, 0.88]}, "log10_rate_constant_per_s": {"rev-vdW-DF2": [8.2, 9.5, 10.5], "r²SCAN+rVV10": [7.0, 8.6, 9.7], "optB88-vdW": [7.8, 9.2, 10.2], "range": [1.2, 0.9, 0.8]}, "unbound_at_this_structure_or_too_weakly_bound_for_a_rate_in": ["RPBE"]}, "in_rev-vdW-DF2": {"bonded": "Br to 1 Mo (×2)", "bonds_to_the_slab_Å": {"Br1–Mo(s)": [2.74], "Br3–Mo(s)": [2.74]}, "own_bonds_Å": {"Br1–B2": 1.94, "B2–Br3": 1.94, "B2–Br4": 1.9}, "bader_charge_e": -0.13, "bader_charges_e": {"Br1": -0.5, "B2": 1.36, "Br3": -0.5, "Br4": -0.49}, "work_function_eV": {"clean": 4.84, "with_it": 4.2}, "d_band_centre_of_the_bonded_atoms_when_clean_eV": -0.21, "largest_move_of_a_slab_atom_Å": 0.07, "wavenumbers_cm-1": "12 30 31 37 74 74 158 164 247 290 708 797", "structure_Å": "Br1 0.00 0.00 2.80; B2 0.97 1.37 3.76; Br3 1.94 2.74 2.80; Br4 0.97 1.37 5.66; Mo(s) 0.06 0.09 0.06; Mo(s) 1.88 2.66 0.06"}, "doubts": ["Some of these results are doubtful; see the notes after them."], "notes_on_the_results": {"doubts": ["In DFT 3 of its 5 starts didn't stay whole, and the lowest of those became BBr* + 2 Br*, so this minimum may be a high and short-lived one, whose energy is no guide to how strongly the face binds it."]}, "run_times": ["a search for a fragment's poses with the learned potential PET-MAD (68 atoms): 323 s on 16 vCPUs (AMD EPYC).", "relaxations with a learned potential, and not DFT (68 atoms): 19 s on one shared H100.", "rev-vdW-DF2 relaxation of a slab, 6 runs (64 to 68 atoms): 29 to 458 s each on 16 vCPUs (AMD EPYC, Intel Xeon).", "rev-vdW-DF2 single point on a slab, with a search for lower electronic states, 3 runs (64 to 68 atoms): 20 to 412 s each on 16 vCPUs (AMD EPYC).", "r²SCAN+rVV10 single point on a slab, with a search for lower electronic states, 2 runs (64 to 68 atoms): 166 to 215 s each on 16 vCPUs (AMD EPYC, Intel Xeon).", "optB88-vdW single point on a slab, with a search for lower electronic states, 2 runs (64 to 68 atoms): 41 to 43 s each on 16 vCPUs (AMD EPYC).", "RPBE single point on a slab, with a search for lower electronic states, 2 runs (64 to 68 atoms): 35 to 45 s each on 16 vCPUs (AMD EPYC).", "rev-vdW-DF2 force constants of an adsorbate by finite differences in the DFT code (68 atoms): 331 s on 16 vCPUs (AMD EPYC)."]}